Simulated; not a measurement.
{"formula": "ZrSe2", "space_group": "P-3m1", "property": "the optical frequencies, with the atoms that move in each", "method": {"name": "lattice dynamics at Γ, starting from the crystal as relaxed in OFR2", "program": "VASP 6.6.1", "run_in": "OFR2", "as_run": ["VASP calculated the vibrations at Γ from displacements in OFR2, for the relaxed crystal."], "in_general": "The harmonic frequencies at the zone centre of the primitive cell are calculated in the ground state's own method and magnetic order, for a metal or an insulator. They leave out the longitudinal shift, anharmonicity and the rest of the zone, so they can't show that a crystal is stable. Against 15 or more crystals' measurements, r²SCAN's and HSE06's highest frequency was typically 2 or 3% off, more if soft. Our DFT code gives the force constants, or VASP the forces on displaced atoms, from which our own scripts take them. The scripts impose the crystal's symmetry and the acoustic sum rule, and find the modes."}, "notes": ["VASP calculated the vibrations at Γ from displacements in OFR2, for the relaxed crystal."], "values": {"lowest_optical_vibration_at_Γ_in_cm⁻¹": 116, "highest_vibration_at_Γ_without_the_longitudinal_shift_in_cm⁻¹": 251}, "structure": {"cell": {"a": 3.764, "c": 6.234}, "sites": [["Zr", "1a", 0, 0, 0], ["Se", "2d", "1/3", "2/3", 0.2526]], "relaxed_in": "OFR2", "starting_structure": "a calculated one from the Materials Project"}, "notes_on_the_results": {"notes": ["Optical vibrations at Γ in cm⁻¹, each with the element that has the largest share of its kinetic energy: 116 (×2, 63% Zr), 146 (×2, 100% Se), 191 (100% Se), 251 (63% Zr). In a polar crystal these are the transverse frequencies.", "Each element's frequency in cm⁻¹, if one of its atoms moved in every primitive cell, all in step, with the other atoms held, as a root mean square over sites and directions: Zr 138 and Se 136. That leaves out the forces between an atom and its own copies, the nearest 3.8 Å away, so an atom that moved alone could be far faster. The root mean square of all the frequencies at Γ, with the three acoustic ones as zero, is 137 cm⁻¹."]}, "run_times": {"this_calculation": ["VASP, OFR2 forces in one displaced cell for Γ phonons, 4 runs (3 atoms, 320 k-points): 7.2 to 11 min each on 16 vCPUs (AMD EPYC), summing to 39 min."]}}